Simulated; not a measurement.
{"formula": "SrEuNiWO6", "space_group": "F-43m", "property": "refractive index and optical absorption", "method": {"name": "r²SCAN+U by independent particles, moved to HSE06's gap, without excitons, local fields, phonons or spin–orbit coupling", "program": "dft", "known_error": "We have no test on magnets, and in our tests on 54 other crystals with direct gaps over 1.2 eV, it missed the refractive index measured below the gap by 3% on average."}, "notes": ["Spin–orbit coupling, which is left out, narrows the band gap by an estimated 0.19 eV, and may move the onsets by as much.", "HSE06 can hold up moments and open a false gap in a compound that is really a metal, as many with one d electron or a mixed valence are.", "The onsets share the error of HSE06's gap. In our tests on three rock-salt chalcogenides of divalent europium, HSE06's gap was 1 to 1.5 eV narrower than the measured one, and we have no test on its other compounds.", "The remaining notes are on the crystal's structure and ground state.", "r²SCAN can make the volume of a compound of divalent Eu 5% too small.", "r²SCAN puts europium's filled 4f states too high, so the real gap may be much wider than r²SCAN's.", "With spin–orbit coupling a gap in r²SCAN+U is usually too narrow, so it needn't be nearer the real one than the gap without.", "r²SCAN+U can choose the wrong magnetic order, or give one to a crystal that really has none."], "caution": "Some of these results are doubtful; see the notes after them.", "values": {"refractive_index_at_long_wavelengths": 2.31, "electronic_permittivity": 5.35, "refractive_index_at_589_nm": 2.63, "abbe_number": null, "onset_of_direct_absorption_at_1_per_μm_eV": 1.92, "onset_above_band_gap_eV": 0.09, "onset_of_direct_absorption_at_10_per_μm_eV": 1.97, "direct_absorption_at_589_nm_per_μm": 25, "efficiency_of_an_ideal_solar_cell_0.5_μm_thick_by_direct_absorption_percent": 20.8}, "structure": {"cell": {"a": 7.888}, "sites": [["Sr", "4a", 0, 0, 0], ["Eu", "4b", 0.5, 0.5, 0.5], ["Ni", "4c", 0.25, 0.25, 0.25], ["W", "4d", 0.75, 0.75, 0.75], ["O", "24g", 0.5073, 0.25, 0.25]], "relaxed_in": "r²SCAN+U (U = 2.4 eV on Ni and 3 eV on W)", "starting_structure": "a calculated one from the Alexandria database"}, "ground_state": {"method": "r²SCAN+U", "program": "dft", "energy_above_hull_meV_per_atom": 45, "magnetic_order": "antiferromagnetic"}, "notes_on_the_results": {"notes": ["Every transition is moved up by 1.33 eV, which makes the least direct gap 1.91 eV, as in HSE06. The band gap in HSE06 is 1.83 eV, and without phonons nothing is absorbed between the two.", "The transition across r²SCAN+U's least direct gap is forbidden or nearly so: its Kane energy 2|p|²/m is under 0.01 eV. No transition at that point up to 3.0 eV higher has a mean Kane energy of 1 eV. But absorption is strong just above that gap, so the transition across the least direct gap doesn't describe the edge.", "The polarisations' onsets lie close together: their spread, from where one reaches 1 per μm to where all do, is 0.05 eV.", "Up to 9 eV, the mean ε₂, smoothed by 0.1 eV, has peaks of 6.1 at 2.1 eV and 10 at 6.2 eV.", "Light of 589 nm lies above the direct gap, so the index there is the real part of a complex one, which we haven't tested and which can change fast with the wavelength. The mean index doesn't rise from 656 nm to 486, where it is 3.02 and 1.63, so it has no Abbe number.", "Sunlight (AM1.5G) offers 18.9 mA/cm² above the band gap of 1.83 eV, of which a film 500 nm thick on a mirror, with no reflection at its front, absorbs 14.8 by direct transitions. With only the radiative loss of a perfect absorber with that gap, a film's efficiency would be 20.8%. That is as uncertain as the absorption near the edge.", "The shift exceeds the gap that it corrects, so the strength of the absorption near the edge is uncertain. Where that absorption is strong, the index is uncertain too, even at long wavelengths. In a magnet one shift for all transitions is crude, and those within an ion's own shell, which colour many such crystals, are missing. Its magnetic order, with its orbitals, has less symmetry than the given structure, and so adds to any difference between polarisations. Domains, or warmth, would average that part out. If p, d or f levels of W form a band edge, spin–orbit coupling mixes them, which can brighten a weak or forbidden transition, though not one that parity forbids. r²SCAN+U misplaces the f levels of Eu, so the transitions from or to them are unreliable.", "The order of its spins splits polarisations that the given structure makes alike, so the spread of the onsets is unsure, and the birefringence may owe something to that order.", "The remaining notes are on the crystal's structure and ground state.", "The lowest calculated mixture of competing phases rests on the fitted energy of Ni, with which that metal's compounds are usually off by 0.1 eV for each of its atoms, and seldom by over 0.3. Alloys and other metal-rich compounds of Ni are left out in r²SCAN+U, and one of them might lower the mixture.", "Going by its formulas, the lowest mixture of competing phases holds more trivalent Eu than the crystal does. r²SCAN binds that ion too weakly, and so puts the crystal too low against that mixture."]}, "run_times": {"this_property": ["HSE06 single point with band energies (20 atoms, 32 k-points, bands at 1 k-point, spin-polarised): 65 s on 16 vCPUs (Intel Xeon).", "r²SCAN+U single point with independent-particle optics (20 atoms, 256 k-points, 205 bands, k·p interpolation between the k-points, spin-polarised): 2.2 min on 16 vCPUs (Intel Xeon).", "r²SCAN+U single point with independent-particle optics (20 atoms, 256 k-points, 1 k-point for the optics, 80 empty bands, spin-polarised): 10 min on 16 vCPUs (Intel Xeon).", "Together these used 3.6 vCPU-hours."]}}